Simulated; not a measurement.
{"formula": "LaPtH5", "space_group": "C2/c", "property": "electric field gradients and quadrupole couplings", "method": {"name": "r²SCAN", "program": "dft", "known_error": "In our tests on 74 crystals, 83 quadrupole couplings of various elements lay typically 10% from the measured ones, and within 25% four times in five, though small ones can be far off."}, "notes": ["The gradients are for atoms at rest. Vzz is the tensor's principal value of largest size. A coupling is the size of eQVzz/h, for the isotope's tabulated quadrupole moment Q (Stone, IAEA, INDC(NDS)-0833, 2021). A site's number counts its element's sites in the structure's order.", "Spin–orbit coupling is left out, which can move the gradients at and beside Pt. In our tests it moved some heavy elements' by next to nothing, and Bi's in Bi₂Se₃ by over half.", "Our tests had no ²H."], "caution": "Some of these results are doubtful; see the notes after them.", "structure": {"cell": {"a": 8.203, "b": 4.73, "c": 8.193, "beta": 111.32}, "sites": [["La", "4c", 0.25, 0.25, 0], ["Pt", "4e", 0, 0.2513, 0.25], ["H", "4e", 0, 0.6258, 0.25], ["H", "8f", 0.0477, 0.2306, 0.4624], ["H", "8f", 0.2121, 0.2284, 0.2974]], "relaxed_in": "r²SCAN", "starting_structure": "a guess, made by putting other elements into another crystal's structure, and relaxing or resizing it with learned potentials"}, "values": {"sites": {"La": {"Vzz_1e21_V_per_m2": -10.5, "asymmetry": 0.35, "Vzz_axis": "at 12° to the line to its nearest atom, an H", "isotope": "139La", "quadrupole_coupling_size_MHz": 52.3, "highest_NQR_line_MHz": 11.1}, "Pt": {"Vzz_1e21_V_per_m2": null}, "H1": {"Vzz_1e21_V_per_m2": -0.54, "asymmetry": 0.29, "isotope": "2H", "quadrupole_coupling_size_MHz": 0.037, "highest_NQR_line_MHz": 0.031}, "H2": {"Vzz_1e21_V_per_m2": 1.16, "asymmetry": 0.2, "isotope": "2H", "quadrupole_coupling_size_MHz": 0.08, "highest_NQR_line_MHz": 0.064}, "H3": {"Vzz_1e21_V_per_m2": 1.16, "asymmetry": 0.21, "isotope": "2H", "quadrupole_coupling_size_MHz": 0.08, "highest_NQR_line_MHz": 0.064}}}, "ground_state": {"method": "r²SCAN", "program": "dft", "energy_above_hull_meV_per_atom": 0, "magnetic_order": "none"}, "notes_on_the_results": {"notes": ["In 10²¹ V/m², Vzz comes out as −3.16 (asymmetry 0.96) at Pt. That isn't given as a value, since this run lacks the harder PAW data that we use for that element.", "At H1, H2 and H3, a coarser mesh of k-points may change the gradient by up to a quarter, or by 0.04 × 10²¹ V/m² where it is small.", "Where the asymmetry is near 1, Vzz's sign and axis say little."]}, "run_times": {"this_property": ["r²SCAN single point with electric field gradients, 2 runs (14 atoms): 8 s (576 k-points) and 17 s (1,372 k-points) on 16 vCPUs (Intel Xeon)."]}}